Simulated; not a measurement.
{"formula": "CeGdPt6", "space_group": "P4/mmm", "property": "electric field gradients and quadrupole couplings", "method": {"name": "r²SCAN", "program": "dft", "known_error": "These runs use the DFT code's usual PAW data, as the ground state did."}, "notes": ["The gradients are for atoms at rest. Vzz is the tensor's principal value of largest size. A coupling is the size of eQVzz/h, for the isotope's tabulated quadrupole moment Q (Stone, IAEA, INDC(NDS)-0833, 2021). A site's number counts its element's sites in the structure's order.", "Spin–orbit coupling is left out, which can move the gradients at and beside Ce, Gd and Pt. In our tests it moved some heavy elements' by next to nothing, and Bi's in Bi₂Se₃ by over half.", "The gradient at Gd is less sure than the known error says: in our tests on three metals, Gd's was 0.4 to 1.6 times the measured one.", "The gradients are those of the magnetic state, whose order, uneven filling of the orbitals or slight distortion can give a site a gradient or an asymmetry that the structure's symmetry forbids. Where it makes a site's atoms differ, the largest is given. An NQR line leaves out the hyperfine field of that order, which would split it.", "The remaining notes are on the crystal's structure and ground state.", "r²SCAN leaves the 4f electron of trivalent Ce at the Fermi level, which can make an insulator a metal. A partly filled 4f shell has several states in r²SCAN, and a calculation can end in one that is up to 0.1 eV per atom above the lowest.", "r²SCAN can choose the wrong magnetic order in a metal."], "caution": "Some of these results are doubtful; see the notes after them.", "structure": {"cell": {"a": 4.135, "c": 8.247}, "sites": [["Ce", "1a", 0, 0, 0], ["Gd", "1b", 0, 0, 0.5], ["Pt", "1c", 0.5, 0.5, 0], ["Pt", "1d", 0.5, 0.5, 0.5], ["Pt", "4i", 0, 0.5, 0.248]], "relaxed_in": "r²SCAN", "starting_structure": "a guess, made by putting other elements into another crystal's structure, and relaxing or resizing it with learned potentials"}, "values": {"sites": {"Ce": {"Vzz_1e21_V_per_m2": null}, "Gd": {"Vzz_1e21_V_per_m2": 0.39, "asymmetry": 0.0, "isotope": "155Gd", "quadrupole_coupling_size_MHz": 11.9, "highest_NQR_line_MHz": 5.96}, "Pt1": {"Vzz_1e21_V_per_m2": -16.2, "asymmetry": 0.0, "Vzz_axis": "along c"}, "Pt2": {"Vzz_1e21_V_per_m2": -11.6, "asymmetry": 0.0, "Vzz_axis": "along c"}, "Pt3": {"Vzz_1e21_V_per_m2": -14.3, "asymmetry": 0.01, "Vzz_axis": "at right angles to c"}}}, "ground_state": {"method": "r²SCAN", "program": "dft", "energy_above_hull_meV_per_atom": 0, "magnetic_order": "antiferromagnetic", "kind_of_order_is_decided_in_this_method": false}, "notes_on_the_results": {"notes": ["In 10²¹ V/m², Vzz comes out as −0.1 (asymmetry 0.00) at Ce. That isn't given as a value, since the f shell may be partly filled, and this calculation can't be relied on for which of its orbitals are filled.", "By Löwdin's projections in the DFT code, Pt1's d orbitals hold 8.94 electrons, and dxy + dx²−y² − (dxz + dyz)/2 − dz² is −0.01, with z along the axis of Vzz; Pt2's d orbitals hold 9.03 electrons, and dxy + dx²−y² − (dxz + dyz)/2 − dz² is +0.03, with z along the axis of Vzz; Pt3's d orbitals hold 8.98 electrons, and dxy + dx²−y² − (dxz + dyz)/2 − dz² is 0.00, with z along the axis of Vzz. These counts move charge from anions to cations, so they compare only between sites with like neighbours, and to about 0.03 electron. A positive imbalance makes Vzz more positive, but uneven p orbitals, which aren't counted, often outweigh it.", "The gradient at Pt1, Pt2 and Pt3 is what is left of large parts that cancel.", "At Gd, a coarser mesh of k-points may change the gradient by up to a quarter, or by 0.04 × 10²¹ V/m² where it is small.", "We haven't compared a gradient at Pt1, Pt2 and Pt3 with measurement, so the known error doesn't cover it.", "The remaining notes are on the crystal's structure and ground state.", "The magnetic order is undecided, since the lowest states are too close to rank with confidence."]}, "run_times": {"this_property": ["r²SCAN single point with electric field gradients (16 atoms, 640 k-points, spin-polarised): 2.6 min on 16 vCPUs (Intel Xeon).", "r²SCAN single point with electric field gradients on a coarser k-mesh as a check (16 atoms, 288 k-points, spin-polarised): 2.0 min on 4 vCPUs (Intel Xeon).", "r²SCAN single point (16 atoms, 288 k-points, spin-polarised): 94 s on 16 vCPUs (Intel Xeon).", "Together these used 75 vCPU-minutes."]}}